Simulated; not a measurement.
{"formula": "Ba(OH)F", "space_group": "Pmn2_1", "property": "refractive index and optical absorption", "method": {"name": "r²SCAN by independent particles, moved to HSE06's gap, without excitons, local fields, phonons or spin–orbit coupling", "program": "dft", "known_error": "In our tests on 54 crystals with direct gaps over 1.2 eV, it missed the refractive index measured below the gap by 3% on average, while Abbe numbers were about a quarter too high, and absorption near the edge was often only half the measured."}, "notes": ["The onsets share the error of HSE06's gap. In our tests on 19 crystals other than halides to which it gave over 6 eV, HSE06 missed the measured gap, mostly an edge of absorption, by 0.65 eV on average, and was usually too narrow.", "The remaining notes are on the crystal's structure and ground state.", "The gap in r²SCAN is typically 20 to 30% too narrow, by our tests."], "caution": "Some of these results are doubtful; see the notes after them.", "values": {"refractive_index_at_long_wavelengths": 1.54, "electronic_permittivity": 2.37, "refractive_index_at_589_nm": 1.55, "refractive_index_at_589_nm_by_polarisation": {"along a": 1.56, "along b": 1.55, "along c": 1.54}, "birefringence_at_long_wavelengths": 0.017, "birefringence_at_589_nm": 0.02, "abbe_number": 62, "onset_of_direct_absorption_at_1_per_μm_eV": 6.34, "onset_above_band_gap_eV": 0.23, "onset_of_direct_absorption_at_10_per_μm_eV": 7.46, "direct_absorption_at_589_nm_per_μm": 0, "efficiency_of_an_ideal_solar_cell_0.5_μm_thick_by_direct_absorption_percent": 0.0}, "structure": {"cell": {"a": 4.163, "b": 6.197, "c": 5.419}, "sites": [["Ba", "2a", 0, 0.2475, 0], ["O", "2a", 0, 0.8551, 0.2094], ["H", "2a", 0, 0.7709, 0.0585], ["F", "2a", 0, 0.6171, 0.7575]], "relaxed_in": "r²SCAN", "starting_structure": "a calculated one, made by putting other elements into a structure from the Materials Project or the Crystallography Open Database and relaxing it with the learned potential PET-OMat"}, "ground_state": {"method": "r²SCAN", "program": "dft", "energy_above_hull_meV_per_atom": 60, "magnetic_order": "none"}, "notes_on_the_results": {"notes": ["Every transition is moved up by 1.14 eV, which makes the least direct gap 6.25 eV, as in HSE06. The band gap in HSE06 is 6.11 eV, and without phonons nothing is absorbed between the two.", "The transition across r²SCAN's least direct gap, at Γ, is forbidden or nearly so: its Kane energy 2|p|²/m is under 0.01 eV. The first transition at that point whose mean Kane energy is 1 eV or more lies 0.07 eV higher.", "Some polarisation reaches 1 per μm at 6.32 eV, and at 6.44 eV all of them do, a spread of 0.12 eV. By axis, it is first reached at 6.32 eV along a, 6.34 eV along b and 6.44 eV along c.", "Up to 13 eV, the mean ε₂, smoothed by 0.1 eV, has peaks of 1.6 at 8.2 eV, 2.7 at 11.4 eV and 2.8 at 12.6 eV.", "Spin–orbit coupling, which is left out, narrows the band gap by 0.05 eV, and may move the onsets by as much."]}, "run_times": {"this_property": ["HSE06 single point with band energies (8 atoms, 54 k-points, bands at 8 k-points): 10 s on 16 vCPUs (Intel Xeon).", "r²SCAN single point with independent-particle optics (8 atoms, 120 k-points, 60-point k-mesh for the optics, 63 bands, k·p interpolation between the k-points): 39 s on 4 vCPUs (Intel Xeon).", "r²SCAN single point with independent-particle optics (8 atoms, 120 k-points, 1 k-point for the optics, 28 empty bands): 18 s on 4 vCPUs (Intel Xeon).", "Together these used 6.5 vCPU-minutes."]}}